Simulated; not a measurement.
{"formula": "La4Ni2Sn5", "space_group": "C2/m", "property": "optical response and colour of a metal", "method": {"name": "r²SCAN", "program": "dft", "known_error": "In our tests on 21 metals, its reflectance near 633 nm missed the measured one by 4 percentage points in the median, but by 19 to 28 in copper, TiN and AuAl₂, and in an earlier test by 38 in VN."}, "notes": ["The spectrum is that of independent particles, without local fields or spin–orbit coupling. The free electrons' damping isn't calculated, but taken as 0.1 eV. The transitions between bands are smeared by 0.1 eV, and their lifetimes, which would smooth peaks and dips, are left out.", "A reflectance is a flat surface's at normal incidence, and the colour is that of its mirror reflection in daylight. They and ε are means over polarisations. The film is free-standing and has that mean ε, and the sunlight is AM1.5G. The sphere is far smaller than the wavelength, and a value for a range is a mean over photon energy.", "r²SCAN misplaces the f levels of La, so the transitions from or to them are unreliable.", "The lowest plasmon is taken as the first energy at which ε₁ rises through zero with an ε₂ under 2, or under 5 if that zero is sharp. The strongest peak of energy loss can lie far higher. Over 8 eV ε₁ often grazes zero, so the plasmon can be many eV wide, and another zero could have counted. Its energy hasn't been tested against measurement."], "values": {"unscreened_plasma_energy_of_free_electrons_eV": 2.68, "least_unscreened_plasma_energy_over_polarisations_eV": 1.63, "polarisation_of_plasmon_and_onset": "in the direction in which the crystal conducts best", "lowest_plasmon_eV": 12.92, "interband_onset_eV": null, "reflectance_percent": {"450 nm": 46, "550 nm": 47, "633 nm": 51, "650 nm": 51}, "permittivity_at_633_nm": {"ε1": 2.2, "ε2": 18}, "interband_ε2": {"0.5 eV": 34, "0.75 eV": 26, "1 eV": 25, "1.25 eV": 22, "1.5 eV": 23, "2 eV": 18, "3 eV": 14, "5 eV": 7.9}, "colour_CIELAB": {"L*": 75, "a*": 2, "b*": 2, "C*": 2}, "sunlight_absorbed_by_an_opaque_piece_percent": 49, "daylight_through_a_10_nm_film_percent": 27, "width_of_hyperbolic_range_eV": 0.0, "absorption_of_a_small_sphere_in_water_um2_per_um3": {"400 to 700 nm": 14, "700 to 1350 nm": 5.0}, "mean_interband_ε2_from_800_to_2500_nm": 25}, "structure": {"cell": {"a": 14.509, "b": 4.628, "c": 11.142, "beta": 129.49}, "sites": [["La", "4i", 0.0615, 0, 0.7216], ["La", "4i", 0.3352, 0, 0.7185], ["Ni", "4i", 0.2276, 0, 0.1338], ["Sn", "2a", 0, 0, 0], ["Sn", "4i", 0.3469, 0, 0.0226], ["Sn", "4i", 0.3723, 0, 0.4398]], "relaxed_in": "r²SCAN", "starting_structure": "a guess, made by putting other elements into another crystal's structure, and relaxing or resizing it with learned potentials"}, "ground_state": {"method": "r²SCAN", "program": "dft", "energy_above_hull_meV_per_atom": 0, "magnetic_order": "none"}, "notes_on_the_results": {"notes": ["The free electrons' plasma energy is 2.68 eV (3.2 at 8° from a, 3.0 along b and 1.6 nearly perpendicular to the ab plane). The plasmon is given for light polarised in the direction in which the crystal conducts best. That polarisation's ε₁ first rises through zero at 0.81 eV, but with an ε₂ of 32 that is too damped to count as a plasmon. The lowest zero that is sharp, or has little loss, is the plasmon at 12.92 eV.", "For light polarised in the direction in which the crystal conducts best, the ε₂ of the transitions between bands is already over 1 at 0.3 eV, the lowest energy that is looked at, so no onset is given. A clear window, in which it stays under 1 just above the plasmon, is looked for only where the plasmon lies under 5 eV.", "At 633 nm, by axis, ε is −2.4 + 18i at 15° from a, 2.7 + 21i along b and 6.4 + 16i at 54° from c. Depending on the polarisation, the reflectance runs from 45 to 55%, a contrast of 9 points by the unrounded values.", "The absorption of a small sphere of it in water has no strong, clear peak between 0.5 and 5 eV, but rises to 66 μm² per μm³ by 5 eV. The sphere's plasmon needs ε₁ near −3.5 and a small ε₂.", "From 2.93 eV to 3.94 eV, ε₁ is negative for one polarisation and positive for another, and that is the widest of several such stretches. But to count as hyperbolic it has to be larger in size than ε₂ in both, and no such range is 0.05 eV wide. Within that stretch it comes nearest at 3.60 eV, where ε is −2.0 + 13i at 9° from a and 2.0 + 13i nearly perpendicular to the ab plane."]}, "run_times": {"this_property": ["r²SCAN single point with independent-particle optics (11 atoms, 225 k-points, 214 bands, k·p interpolation between the k-points): 81 s on 16 vCPUs (AMD EPYC)."]}}